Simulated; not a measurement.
{"film": "amorphous Ga₂O₃", "defect": "two H in an oxygen vacancy", "method": "Plane-wave PAW DFT in VASP 6.6.1, with the potentials In_d, Ga_d_GW, Zn, O and H, at 450 eV, in a periodic amorphous cell of about 72 metal atoms, made self-consistent at the one k-point (¼, ¼, ¼). Each run begins with a rough one in PBEsol, which in a charged cell gives a BRMIX warning, as it starts from neutral atoms. Every run is a single point at a structure that r²SCAN relaxed in our DFT code, in a cell that a learned potential had quenched. A defect's structure is a minimum from a search about one site. It needn't be the lowest there, nor its charge the stable one. The cell has one defect for about 100 O, and a uniform background cancels any charge. Its O are matched to the perfect film's by the least movement, which also names any vacant site, and a distance from the defect is from the nearest of that site and its H. r²SCAN and LAK are meta-GGAs, and HSE06 is a screened hybrid. A quadrupole coupling, as NMR sees it, is C_Q = eQV_zz/h, where V_zz is the largest principal value in size of the electric field gradient at the nucleus, with the atoms at rest and no spin. η is that tensor's asymmetry, from 0 to 1, and near 1 the sign of C_Q means little. Q is 2.85783 for ²H, −25.58 for ¹⁷O, 772 for ¹¹⁵In, 107 for ⁷¹Ga and 122 for ⁶⁷Zn, in mb (Pyykkö, Mol. Phys. 116, 1328, 2018), the last good to 8%. The cores are frozen, so their polarisation is left out. The atoms described are any H, any hydroxyl's O, the nearest metal to any H on metal and, where electrons are trapped, the nearby metal or pair of metals whose spheres gain most s electrons in r²SCAN. Beside an H, those must also match the metals that hold the electrons in our DFT code. If that leaves no O or no metal, the most changed one is added, which is that within 4 Å whose 1s level the defect moves most, up or down. In, Ga and Zn count as bonded to O within 2.65, 2.35 and 2.5 Å, and to H within 2.45, 2.2 and 2.25, and H to O within 1.3.", "film's_making": "The film is modelled by 8 cubic, periodic and stoichiometric cells of 180 atoms, with no surface and no hydrogen of their own. A learned potential cooled each from a melt, at 10 K/ps from 1,900 to 700 K, at no pressure. r²SCAN relaxed the cells to zero pressure, though a cube keeps a shear stress of about 1 GPa, and aged them: it put a vacancy (neutral, and +2) or a proton at each O, or a hydride beside each metal atom, relaxed, undid that and relaxed again, and kept any form that was over 0.04 eV lower with no O–O or metal–metal bond. A wider search can still find lower ones. A sputtered or ALD film isn't made so, and its structure may differ.", "known_errors": "Against PySCF's r²SCAN with all electrons in 11 small molecules, the gradients at In, Ga and Zn were on average 10 to 12% too small with the usual potentials, and 2 to 4% with semicore ones, which free the next s and p shells. With either they were about 4% too small at O, and 3% too large at H. In four cells of amorphous InGaZnO₄, semicore potentials raised In's by 10%, Ga's by 9% and Zn's by 4%. No value here is corrected for that. In five defects' cells with the usual potentials, a cutoff of 600 eV or four k-points moved an element's in r²SCAN by under 1% on average. No larger cell was tried, and no second code has repeated a film.", "lab_check": "Against seven measured couplings of Zn, Ga and O in crystalline oxides and hydroxides, r²SCAN's median miss was 20%, which misses our bar of 15%, LAK's 20% and HSE06's 18%. r²SCAN's were 20 to 26% too small at three Ga, 43% at the one Zn, and up to 17% too large at three O. With semicore potentials, which we tried afterwards, its median miss was 18%. We found none at In or H, or in a film.", "series": "Quadrupole couplings: pairs of H in oxygen vacancies in amorphous Ga₂O₃", "cell": {"name": "cell 1, site 108", "atoms_with_no_defect": "Ga72 O108", "side_Å": 12.95, "film's_density_g/cm³": 5.26}, "charge": "0", "hydrogen_is": "two H on metals", "metals_about_the_vacant_site_in_the_perfect_film": "Ga3", "atoms_within_4_Å_of_the_defect_or_described_below,_by_their_numbers_in_this_cell,_xyz_in_Å": "the vacant site: 0.15 0.15 -0.18; H 179: 0.00 0.00 0.00; H 180: 2.53 0.68 -0.69; Ga 28: 1.67 1.34 -1.76; Ga 55: 0.33 -0.64 1.46; Ga 56: -1.35 0.38 -1.16; O 98: -0.14 1.26 -2.24; O 148: 1.88 0.77 1.60; O 91: 1.90 -0.31 -2.93; O 160: -1.68 -1.20 1.57; O 99: 5.07 0.05 -0.85; O 108: 1.09 2.93 -0.60; O 73: -2.45 1.04 0.22; O 168: 4.05 2.88 -0.98; O 161: -1.65 -1.46 -1.66; Ga 33: 1.57 2.57 1.12; O 89: 1.08 -2.37 1.52; O 93: 0.97 -2.57 -1.22; O 147: 2.32 2.80 -2.99; O 149: -0.14 0.01 3.14; Ga 66: 3.59 0.53 2.33; Ga 1: -2.52 0.38 2.01; Ga 4: 5.57 1.77 -0.12; Ga 3: 4.28 2.64 -2.82; Ga 52: 5.06 -1.39 0.39; Ga 21: -0.82 -3.09 -1.31; O 84: 4.33 0.90 -3.67; O 111: 3.94 -1.21 1.93; O 129: 3.19 3.34 1.57; O 120: 5.15 1.26 1.65; O 170: 3.74 -2.67 -0.21; Ga 34: 1.81 -2.13 -2.84; Ga 9: 5.70 0.15 -2.60; O 106: -2.69 0.86 -2.58; Ga 62: 2.05 -3.18 0.14; Ga 51: 2.83 0.10 -4.45", "nuclei": [{"nucleus": "²H of atom 179", "is": "an H on metal", "neighbours_(and_how_many_O_each_metal_has)": "Ga at 1.62 Å (4 O), Ga at 1.83 Å (4 O); nearest O at 2.58 and 2.58 Å", "C_Q_MHz": {"r²SCAN": 0.087, "LAK": 0.09, "HSE06": 0.09}, "η": {"r²SCAN": 0.14, "LAK": 0.15, "HSE06": 0.13}}, {"nucleus": "²H of atom 180", "is": "an H on metal", "neighbours_(and_how_many_O_each_metal_has)": "Ga at 1.52 Å (4 O); nearest O at 2.38 and 2.53 Å", "C_Q_MHz": {"r²SCAN": 0.083, "LAK": 0.086, "HSE06": 0.084}, "η": {"r²SCAN": 0.06, "LAK": 0.06, "HSE06": 0.06}}, {"nucleus": "¹⁷O of atom 91", "is": "the most changed O within 4 Å", "neighbours_(and_how_many_O_each_metal_has)": "Ga at 1.82 Å (4 O), Ga at 1.84 Å (4 O), Ga at 2.04 Å (4 O)", "from_the_defect_Å": 2.53, "in_the_perfect_film": "Ga at 1.83 Å (4 O), Ga at 1.90 Å (4 O), Ga at 1.96 Å (5 O)", "moved_from_there_Å": 0.61, "in_the_perfect_film_in_r²SCAN": {"C_Q_MHz": 5.74, "η": 0.83}, "C_Q_MHz": {"r²SCAN": 5.49, "LAK": 5.08, "HSE06": 5.71}, "η": {"r²SCAN": 0.75, "LAK": 0.78, "HSE06": 0.73}}, {"nucleus": "⁷¹Ga of atom 55", "is": "the nearest metal to an H on metal", "neighbours": "O at 1.87, 1.88, 2.09 and 2.10 Å; H at 1.62 Å; nearest metal Ga at 3.03 Å", "from_the_defect_Å": 1.62, "in_the_perfect_film": "O at 1.81, 1.86, 1.88, 2.03 and 2.25 Å; nearest metal Ga at 3.07 Å", "moved_from_there_Å": 0.06, "in_the_perfect_film_in_r²SCAN": {"C_Q_MHz": 21.5, "η": 0.89}, "C_Q_MHz": {"r²SCAN": 15.8, "LAK": 16.2, "HSE06": 16.3}, "η": {"r²SCAN": 0.96, "LAK": 0.93, "HSE06": 0.93}}, {"nucleus": "⁷¹Ga of atom 28", "is": "the nearest metal to an H on metal", "neighbours": "O at 1.87, 2.01, 2.04 and 2.05 Å; H at 1.52 Å; nearest metal Ga at 3.10 Å", "from_the_defect_Å": 1.52, "in_the_perfect_film": "O at 1.83, 1.85, 1.85 and 1.90 Å; nearest metal Ga at 2.80 Å", "moved_from_there_Å": 0.61, "in_the_perfect_film_in_r²SCAN": {"C_Q_MHz": -25.5, "η": 0.32}, "C_Q_MHz": {"r²SCAN": -40.3, "LAK": -40.6, "HSE06": -41.2}, "η": {"r²SCAN": 0.49, "LAK": 0.47, "HSE06": 0.47}}], "other_atoms_within_4_Å": {"columns": "the atom (and its neighbours), its distance from the defect in Å, C_Q in MHz in the perfect film in r²SCAN, the same here in r²SCAN, LAK and HSE06, and η here in r²SCAN", "rows": ["Ga 56 (4 O and 1 H, was 5 O) 1.81 11.8 -15.8 -15.9 -16.5 0.44", "O 98 (Ga3) 2.36 5.29 6.58 6.12 6.80 0.46", "O 148 (Ga3) 2.38 5.01 6.88 6.60 7.04 0.14", "O 160 (Ga3) 2.60 6.55 6.43 6.05 6.60 0.34", "O 99 (Ga3) 2.62 5.38 5.58 5.29 5.74 0.60", "O 108 (Ga3) 2.67 6.82 -6.14 -5.87 -6.27 0.68", "O 73 (Ga3) 2.67 5.14 5.73 5.32 5.88 0.43", "O 168 (Ga3) 2.69 5.21 5.32 5.11 5.40 0.54", "O 161 (Ga3) 2.75 6.11 6.37 5.96 6.59 0.55", "Ga 33 (4 O) 2.79 -12.9 -19.6 -19.6 -20.5 0.25", "O 89 (Ga3) 3.01 6.12 6.22 5.91 6.39 0.56", "O 93 (Ga3) 3.01 6.04 5.55 5.15 5.76 0.26", "O 147 (Ga4, was Ga3) 3.13 3.58 -2.26 -2.20 -2.35 0.90", "O 149 (Ga3) 3.14 6.84 6.13 5.85 6.25 0.21", "Ga 66 (4 O) 3.20 22.4 24.5 24.5 25.1 0.16", "Ga 1 (4 O) 3.24 19.2 24.5 24.6 25.3 0.67", "Ga 4 (6 O) 3.28 7.4 9.3 9.3 9.6 0.34", "Ga 3 (5 O) 3.38 -15.3 -15.3 -15.6 -15.9 0.48", "Ga 52 (5 O) 3.44 12.4 14.0 14.0 14.2 0.54", "Ga 21 (4 O) 3.46 14.5 14.3 14.3 14.7 0.54", "O 84 (Ga3) 3.48 5.48 6.04 5.70 6.20 0.43", "O 111 (Ga3) 3.53 6.09 5.98 5.60 6.18 0.20", "O 129 (Ga3) 3.56 6.02 5.96 5.63 6.14 0.09", "O 120 (Ga3) 3.56 4.04 4.39 4.20 4.48 0.49", "O 170 (Ga3) 3.59 5.00 5.03 4.61 5.25 0.60", "Ga 34 (4 O, was 5 O) 3.61 9.3 11.5 11.5 11.7 0.82", "Ga 9 (4 O) 3.73 30.0 31.7 31.8 32.9 0.85", "O 106 (Ga3, was Ga4) 3.78 -3.56 -2.94 -2.83 -3.03 0.93", "Ga 62 (4 O) 3.79 -13.5 -12.3 -12.3 -12.8 0.98", "Ga 51 (4 O) 3.82 20.4 -17.1 -17.1 -17.7 0.63"]}, "run_times": ["r²SCAN ground state, with core levels and field gradients, in VASP, 2 runs (180 to 181 atoms): 492 to 697 s each on 16 vCPUs (AMD EPYC).", "LAK ground state, with core levels and field gradients, in VASP (181 atoms): 861 s on 16 vCPUs (AMD EPYC).", "HSE06 ground state, with core levels and field gradients, in VASP (181 atoms): 2,348 s on 16 vCPUs (Intel Xeon)."]}